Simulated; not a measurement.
{"formula": "ZrSe2", "space_group": "R-3m", "property": "relaxed structure and formation energy", "method": {"name": "r²SCAN+rVV10", "program": "dft", "known_error": "On layered crystals in our tests, it missed measured formation enthalpies by 0.08 eV per atom and volumes by 1.9% on average. Its competing phases and elements may have used any of our builds. Put on one zero, their energies agreed within 0.13 meV per atom in nine of ten, but about one magnetic run in fifty ended in another state."}, "notes": ["A learned potential took the relaxation's first steps, and DFT finished it. No distortion of lower symmetry was looked for, except any that an order of spins or orbitals brings, so the crystal may be unstable against one.", "The hull is built from a list of measured and predicted phases of these elements, in the same method. Most of those were relaxed by a learned potential and then loosely by DFT, which in a few left the potential's cell as it was.", "In our tests the cohesive energies of 22 transition metals missed by 0.4 eV per atom on average, and a compound carries its elements' errors in proportion.", "The formation energy is relative to ω-Zr (lower in r²SCAN+rVV10 than its usual form) and trigonal Se."], "caution": "Some of these results are doubtful; see the notes after them.", "values": {"formation_energy_eV_per_atom": -1.559, "energy_above_hull_meV_per_atom": 10, "cohesive_energy_eV_per_atom": 5.35, "band_gap_eV": 0.55, "gap_is_direct": false, "least_direct_gap_eV": 1.38, "density_g_per_cm3": 5.23, "volume_Å3_per_atom": 26.35, "magnetic_order": "none", "dimensions_of_bonding": 2, "is_polar": false, "nearest_neighbours_Å": {"Zr–Se": 2.69}, "neighbours": {"Zr": "6 Se at 2.69 Å [ZrSe₆ octahedron]", "Se": "3 Zr at 2.69 Å"}, "shortest_distances_of_other_pairs_Å": {"Zr–Zr": 3.79}, "lowest_mixture_of_other_formulas": [{"formula": "Zr2Se3", "space_group": "Cc", "share_of_atoms": 0.556, "formation_energy_eV_per_atom": -1.602, "structure_is_by_analogy": true}, {"formula": "ZrSe3", "space_group": "P2_1/m", "share_of_atoms": 0.444, "formation_energy_eV_per_atom": -1.243, "structure_is_from": "the Materials Project"}], "energy_above_that_mixture_meV_per_atom": -117}, "measured": ["Measured on ZrSe2 (phase not stated): band gap 1.2 eV (single crystal, 298 K, indirect, E perpendicular to c, optical transmission).", "Measured on ZrSe2 (1T, P-3m1): band gap 1.2 eV.", "Measured on ZrSe2 (P-3m1): cohesive energy 5.09 eV per atom (heats of formation).", "Measured on ZrSe2 (P-3m1): density 5.47 g/cm³.", "Measured on ZrSe2 (hexagonal, P-3m1): density 5.48 g/cm³.", "Measured on ZrSe2 (P-3m1): smallest direct gap 1.61 eV."], "structure": {"cell": {"a": 3.792, "c": 19.047}, "sites": [["Zr", "3a", 0, 0, 0], ["Se", "6c", 0, 0, 0.2511]], "relaxed_in": "r²SCAN+rVV10", "before_relaxation": {"source": "a calculated one from the Alexandria database", "space_group": "R-3m", "cell": {"a": 3.806, "c": 20.687}, "sites": [["Zr", "3a", 0, 0, 0], ["Se", "6c", 0, 0, 0.2564]]}}, "notes_on_the_results": {"notes": ["With a gap as narrow as this crystal's, r²SCAN+rVV10 can put the wrong valley lowest, as it does in Ge.", "Through its 6 Se, Zr shares edges with 6 Zr.", "The strongest bonds, judged by their lengths, form layers, and the shortest contact between those is Se–Se at 3.89 Å.", "The crystal lies 10 meV per atom above another structure of this formula, one from the Materials Project in space group P-3m1. That structure has a formation energy of −1.570 eV per atom and 25.7 Å³ per atom, and is listed with 3 atoms in its primitive cell. On its own mesh of k-points, that structure's gap is 0.6 eV in r²SCAN+rVV10 (a full calculation, which looks between those k-points, may find it up to 1 eV narrower, or closed). The Materials Project or the COD lists a sample in that space group.", "No moments survive from a start with parallel spins.", "The band gap is indirect, from Γ to the zone-boundary point k = (0, 0.5, 1). The least direct gap lies at Γ. Here k is in the reciprocal axes of the conventional cell.", "At its size, the gap in r²SCAN+rVV10 is typically 20 to 40% too narrow, by our tests, and can be under half the real one."]}, "run_times": {"relaxation_and_ground_state": ["The learned potential PET-MAD, first guess at the structure, which DFT may not use (3 atoms): 10 s on 4 vCPUs (Intel Xeon).", "r²SCAN+rVV10 single point, 2 runs (3 atoms): 6 s (512 k-points) and 7 s (108 k-points, spin-polarised) on 4 vCPUs (Intel Xeon).", "r²SCAN+rVV10 relaxation, 2 runs (3 atoms): 9 s (500 k-points, 4 steps) and 10 s (256 k-points, 6 steps) on 4 vCPUs (Intel Xeon).", "r²SCAN+rVV10 single point with band energies, 2 runs (3 atoms, 256 k-points): 5 s (bands at 8 k-points) and 7 s (bands at 154 k-points) on 4 vCPUs.", "Together these used 3.6 vCPU-minutes."]}}